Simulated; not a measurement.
{"formula": "La3MnGaS7", "space_group": "P6_3", "property": "shifts of the vibrations at Γ with pressure", "method": {"name": "harmonic modes at Γ, from force constants by displacements in r²SCAN, in cells with 2% less and more volume, with the shape and atoms relaxed, in the same magnetic order", "program": "The DFT code, with our own scripts for the modes and their slopes", "known_error": "We haven't tested a magnet's slopes against measurement, but in 14 insulators without moments, half of 62 measured slopes, all under 10 cm⁻¹ per GPa, were met within 0.4."}, "notes": ["A Grüneisen parameter is −d ln ν/d ln V, and a slope is that times the frequency over the bulk modulus, both at zero pressure and 0 K.", "In our tests, two codes' Grüneisen parameters differed by up to 0.15 for lines above 170 cm⁻¹, and mostly by up to 0.4 for those from 90 to 150, and none under 90 was compared. For a line near 90 cm⁻¹ that pressure softens fast, they were −5.9 and −4.4.", "Polar modes are taken at their transverse frequencies.", "The remaining notes are on the crystal's structure and ground state.", "r²SCAN can choose the wrong magnetic order, or give one to a crystal that really has none."], "caution": "The crystal's structure or ground state is in some doubt; see the notes after the results.", "structure": {"cell": {"a": 10.266, "c": 6.068}, "sites": [["La", "6c", 0.1394, 0.3748, 0], ["Mn", "2a", 0, 0, 0.2186], ["Ga", "2b", "1/3", "2/3", 0.5814], ["S", "2b", "1/3", "2/3", 0.2131], ["S", "6c", 0.0883, 0.2334, 0.4602], ["S", "6c", 0.1003, 0.5823, 0.7291]], "relaxed_in": "r²SCAN", "starting_structure": "a measured one from the Crystallography Open Database"}, "values": {"highest_mode_slope_cm-1_per_GPa": 7.7, "highest_mode_gruneisen_parameter": 1.19, "least_gruneisen_parameter_of_modes_from_50_cm-1": 0.41, "modes": [{"frequency_cm-1": 52, "symmetry": "A", "allowed_in": "Raman and infrared", "gruneisen_parameter": 0.9, "slope_cm-1_per_GPa": 0.8, "kinetic_energy_and_motion": "La 76%, S 19%"}, {"frequency_cm-1": 72, "symmetry": "E1", "allowed_in": "Raman and infrared", "gruneisen_parameter": 0.5, "slope_cm-1_per_GPa": 0.6, "kinetic_energy_and_motion": "La 88%"}, {"frequency_cm-1": 74, "symmetry": "E2", "allowed_in": "Raman", "gruneisen_parameter": 0.6, "slope_cm-1_per_GPa": 0.7, "kinetic_energy_and_motion": "La 91%"}, {"frequency_cm-1": 77, "symmetry": "A", "allowed_in": "Raman and infrared", "gruneisen_parameter": 1.6, "slope_cm-1_per_GPa": 2.0, "kinetic_energy_and_motion": "Mn 45%, S 31%, La 21%"}, {"frequency_cm-1": 79, "symmetry": "B", "allowed_in": "neither Raman nor infrared", "gruneisen_parameter": 0.8, "slope_cm-1_per_GPa": 1.1, "kinetic_energy_and_motion": "La 73%"}, {"frequency_cm-1": 80, "symmetry": "E2", "allowed_in": "Raman", "gruneisen_parameter": 1.1, "slope_cm-1_per_GPa": 1.5, "kinetic_energy_and_motion": "La 61%, S 20%, Ga 16%"}, {"frequency_cm-1": 85, "symmetry": "B", "allowed_in": "neither Raman nor infrared", "gruneisen_parameter": 1.8, "slope_cm-1_per_GPa": 2.6, "kinetic_energy_and_motion": "La 85%"}, {"frequency_cm-1": 90, "symmetry": "E1", "allowed_in": "Raman and infrared", "gruneisen_parameter": 1.4, "slope_cm-1_per_GPa": 2.2, "kinetic_energy_and_motion": "La 66%, Mn 20%"}, {"frequency_cm-1": 99, "symmetry": "E2", "allowed_in": "Raman", "gruneisen_parameter": 0.8, "slope_cm-1_per_GPa": 1.4, "kinetic_energy_and_motion": "La 64%, Ga 26%"}, {"frequency_cm-1": 113, "symmetry": "E1", "allowed_in": "Raman and infrared", "gruneisen_parameter": 1.1, "slope_cm-1_per_GPa": 2.0, "kinetic_energy_and_motion": "Ga 39%, S 29%, La 21%"}, {"frequency_cm-1": 118, "symmetry": "E2", "allowed_in": "Raman", "gruneisen_parameter": 1.6, "slope_cm-1_per_GPa": 3.2, "kinetic_energy_and_motion": "Mn 61%"}, {"frequency_cm-1": 128, "symmetry": "E2", "allowed_in": "Raman", "gruneisen_parameter": 1.2, "slope_cm-1_per_GPa": 2.5, "kinetic_energy_and_motion": "La 44%, Mn 27%, S 16%"}, {"frequency_cm-1": 135, "symmetry": "B", "allowed_in": "neither Raman nor infrared", "gruneisen_parameter": 1.3, "slope_cm-1_per_GPa": 3.0, "kinetic_energy_and_motion": "La 91%"}, {"frequency_cm-1": 136, "symmetry": "A", "allowed_in": "Raman and infrared", "gruneisen_parameter": 1.0, "slope_cm-1_per_GPa": 2.4, "kinetic_energy_and_motion": "S 37%, La 29%, Ga 24%"}, {"frequency_cm-1": 136, "symmetry": "E1", "allowed_in": "Raman and infrared", "gruneisen_parameter": 1.3, "slope_cm-1_per_GPa": 3.0, "kinetic_energy_and_motion": "S 40%, La 39%, Mn 17%"}, {"frequency_cm-1": 137, "symmetry": "A", "allowed_in": "Raman and infrared", "gruneisen_parameter": 1.1, "slope_cm-1_per_GPa": 2.4, "kinetic_energy_and_motion": "S 50%, Mn 34%; stretches Mn–S"}, {"frequency_cm-1": 155, "symmetry": "E1", "allowed_in": "Raman and infrared", "gruneisen_parameter": 0.8, "slope_cm-1_per_GPa": 2.1, "kinetic_energy_and_motion": "S 87%"}, {"frequency_cm-1": 157, "symmetry": "B", "allowed_in": "neither Raman nor infrared", "gruneisen_parameter": 0.8, "slope_cm-1_per_GPa": 2.2, "kinetic_energy_and_motion": "Ga 40%, La 31%, S 27%"}, {"frequency_cm-1": 165, "symmetry": "A", "allowed_in": "Raman and infrared", "gruneisen_parameter": 1.1, "slope_cm-1_per_GPa": 3.1, "kinetic_energy_and_motion": "La 89%"}, {"frequency_cm-1": 175, "symmetry": "E2", "allowed_in": "Raman", "gruneisen_parameter": 0.59, "slope_cm-1_per_GPa": 1.8, "kinetic_energy_and_motion": "S 93%; stretches Mn–S"}, {"frequency_cm-1": 180, "symmetry": "B", "allowed_in": "neither Raman nor infrared", "gruneisen_parameter": 1.41, "slope_cm-1_per_GPa": 4.3, "kinetic_energy_and_motion": "S 76%, Mn 17%; turns GaS₄ groups"}, {"frequency_cm-1": 182, "symmetry": "B", "allowed_in": "neither Raman nor infrared", "gruneisen_parameter": 1.15, "slope_cm-1_per_GPa": 3.6, "kinetic_energy_and_motion": "Mn 51%, S 40%"}, {"frequency_cm-1": 189, "symmetry": "E2", "allowed_in": "Raman", "gruneisen_parameter": 1.5, "slope_cm-1_per_GPa": 4.8, "kinetic_energy_and_motion": "S 89%"}, {"frequency_cm-1": 193, "symmetry": "A", "allowed_in": "Raman and infrared", "gruneisen_parameter": 1.26, "slope_cm-1_per_GPa": 4.2, "kinetic_energy_and_motion": "S 79%; turns GaS₄ groups"}, {"frequency_cm-1": 195, "symmetry": "E1", "allowed_in": "Raman and infrared", "gruneisen_parameter": 1.03, "slope_cm-1_per_GPa": 3.4, "kinetic_energy_and_motion": "S 74%, Mn 17%"}, {"frequency_cm-1": 200, "symmetry": "E1", "allowed_in": "Raman and infrared", "gruneisen_parameter": 1.4, "slope_cm-1_per_GPa": 4.8, "kinetic_energy_and_motion": "S 86%"}, {"frequency_cm-1": 206, "symmetry": "A", "allowed_in": "Raman and infrared", "gruneisen_parameter": 2.39, "slope_cm-1_per_GPa": 8.4, "kinetic_energy_and_motion": "S 91%"}, {"frequency_cm-1": 212, "symmetry": "E2", "allowed_in": "Raman", "gruneisen_parameter": 0.96, "slope_cm-1_per_GPa": 3.5, "kinetic_energy_and_motion": "S 95%"}, {"frequency_cm-1": 216, "symmetry": "E2", "allowed_in": "Raman", "gruneisen_parameter": 1.15, "slope_cm-1_per_GPa": 4.2, "kinetic_energy_and_motion": "S 94%"}, {"frequency_cm-1": 220, "symmetry": "E1", "allowed_in": "Raman and infrared", "gruneisen_parameter": 1.29, "slope_cm-1_per_GPa": 4.8, "kinetic_energy_and_motion": "S 83%"}, {"frequency_cm-1": 234, "symmetry": "B", "allowed_in": "neither Raman nor infrared", "gruneisen_parameter": 1.98, "slope_cm-1_per_GPa": 7.9, "kinetic_energy_and_motion": "S 97%"}, {"frequency_cm-1": 236, "symmetry": "A", "allowed_in": "Raman and infrared", "gruneisen_parameter": 1.15, "slope_cm-1_per_GPa": 4.6, "kinetic_energy_and_motion": "S 84%"}, {"frequency_cm-1": 242, "symmetry": "B", "allowed_in": "neither Raman nor infrared", "gruneisen_parameter": 0.84, "slope_cm-1_per_GPa": 3.5, "kinetic_energy_and_motion": "S 80%; stretches Mn–S"}, {"frequency_cm-1": 244, "symmetry": "E1", "allowed_in": "Raman and infrared", "gruneisen_parameter": 1.52, "slope_cm-1_per_GPa": 6.3, "kinetic_energy_and_motion": "S 91%"}, {"frequency_cm-1": 249, "symmetry": "B", "allowed_in": "neither Raman nor infrared", "gruneisen_parameter": 0.99, "slope_cm-1_per_GPa": 4.2, "kinetic_energy_and_motion": "S 91%; stretches Mn–S"}, {"frequency_cm-1": 249, "symmetry": "E2", "allowed_in": "Raman", "gruneisen_parameter": 1.54, "slope_cm-1_per_GPa": 6.5, "kinetic_energy_and_motion": "S 93%"}, {"frequency_cm-1": 263, "symmetry": "A", "allowed_in": "Raman and infrared", "gruneisen_parameter": 0.41, "slope_cm-1_per_GPa": 1.8, "kinetic_energy_and_motion": "S 95%; stretches Mn–S"}, {"frequency_cm-1": 266, "symmetry": "B", "allowed_in": "neither Raman nor infrared", "gruneisen_parameter": 0.83, "slope_cm-1_per_GPa": 3.8, "kinetic_energy_and_motion": "S 89%"}, {"frequency_cm-1": 271, "symmetry": "E2", "allowed_in": "Raman", "gruneisen_parameter": 1.29, "slope_cm-1_per_GPa": 6.0, "kinetic_energy_and_motion": "S 98%"}, {"frequency_cm-1": 288, "symmetry": "E1", "allowed_in": "Raman and infrared", "gruneisen_parameter": 1.13, "slope_cm-1_per_GPa": 5.6, "kinetic_energy_and_motion": "S 88%"}, {"frequency_cm-1": 332, "symmetry": "E1", "allowed_in": "Raman and infrared", "gruneisen_parameter": 0.76, "slope_cm-1_per_GPa": 4.3, "kinetic_energy_and_motion": "S 77%, Ga 22%; stretches Ga–S antisymmetrically"}, {"frequency_cm-1": 339, "symmetry": "A", "allowed_in": "Raman and infrared", "gruneisen_parameter": 0.6, "slope_cm-1_per_GPa": 3.5, "kinetic_energy_and_motion": "S 98%; stretches Ga–S symmetrically"}, {"frequency_cm-1": 341, "symmetry": "B", "allowed_in": "neither Raman nor infrared", "gruneisen_parameter": 0.57, "slope_cm-1_per_GPa": 3.3, "kinetic_energy_and_motion": "S 97%; stretches Ga–S symmetrically"}, {"frequency_cm-1": 342, "symmetry": "E2", "allowed_in": "Raman", "gruneisen_parameter": 0.7, "slope_cm-1_per_GPa": 4.1, "kinetic_energy_and_motion": "S 72%, Ga 27%; stretches Ga–S antisymmetrically"}, {"frequency_cm-1": 378, "symmetry": "A", "allowed_in": "Raman and infrared", "gruneisen_parameter": 1.22, "slope_cm-1_per_GPa": 7.8, "kinetic_energy_and_motion": "S 78%, Ga 22%; stretches Ga–S antisymmetrically"}, {"frequency_cm-1": 380, "symmetry": "B", "allowed_in": "neither Raman nor infrared", "gruneisen_parameter": 1.19, "slope_cm-1_per_GPa": 7.7, "kinetic_energy_and_motion": "S 77%, Ga 23%; stretches Ga–S antisymmetrically"}], "bulk_modulus_GPa": 59, "percent_change_of_axes_for_1_percent_of_volume": {"a": 0.23, "c": 0.54}}, "ground_state": {"method": "r²SCAN", "program": "dft", "energy_above_hull_meV_per_atom": 0, "magnetic_order": "antiferromagnetic"}, "notes_on_the_results": {"notes": ["A separate calculation of its harmonic spectrum, by frozen waves, found no imaginary mode at its own wavevectors.", "The remaining notes are on the crystal's structure and ground state.", "Without a U, the gap in r²SCAN of a compound with moments on an open d shell can be several times too narrow."]}, "run_times": {"this_property": ["r²SCAN relaxation in a fixed cell, 7 runs (24 atoms, 96 k-points, spin-polarised): from 46 s (1 step) to 1.9 min (4 steps) on 16 vCPUs (AMD EPYC), summing to 10 min.", "r²SCAN finite-difference Γ-point phonons with their ground state, 3 runs (24 atoms, 45 k-points, spin-polarised): 19 to 24 min each on 16 vCPUs (AMD EPYC), summing to 62 min.", "Together these used 19 vCPU-hours."]}}